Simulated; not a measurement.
{"formula": "Li2VO(SO4)2", "space_group": "I4cm", "property": "piezoelectric response", "method": {"name": "r²SCAN+U (U = 1 eV on V), from the Berry phases and stresses of strained cells, the Born charges and the vibrations at Γ, at 0 K, with those charges from Berry phases, and with the electronic permittivity in HSE06, in its magnetic order", "program": "dft", "known_error": "In our tests of r²SCAN on three crystals like wurtzite, d₃₃ was 2 to 20% from the measured one, and a soft crystal's coefficients, or those whose electrons' and atoms' parts largely cancel, can be much further off; none of those tests was on a magnet."}, "notes": ["Perturbation theory here doesn't take r²SCAN with spin, so the electronic permittivity, on which k² and g rest in part, is HSE06's. In our tests HSE06's electronic permittivity was 5% below the measured one in MnO, and 7 to 25% below PBEsol+U's in four oxides.", "The coefficients are the independent ones of one domain, in Voigt's notation, with x along a and y in the plane of a and b. e is for a held strain, and d for a free crystal. Both change sign in the inverted crystal.", "The remaining notes are on the crystal's structure and ground state.", "r²SCAN+U can choose the wrong magnetic order, or give one to a crystal that really has none.", "A U can give moments to a compound with one d electron that really has none, as it does the metal SrVO₃, and VO₂, whose ions really pair."], "caution": "Some of these results are doubtful; see the notes after them.", "values": {"largest_longitudinal_e_C_per_m2": 0.18, "largest_longitudinal_d_pC_per_N": 6.9, "largest_shear_d_pC_per_N": 17.2, "size_of_hydrostatic_d_pC_per_N": 1.0, "largest_longitudinal_g_mV_m_per_N": 146, "largest_thickness_coupling_k2_percent": 0.8, "largest_shear_thickness_coupling_k2_percent": 7.3, "largest_clamped_film_e31f_C_per_m2": 0.23, "largest_harvesting_figure_GPa": 1.2, "e_C_per_m2": {"e15": 0.24, "e31": -0.06, "e33": 0.07}, "d_pC_per_N": {"d15": 17.2, "d31": -0.6, "d33": 2.2}, "elastic_constants_GPa": {"C11": 124, "C12": 57.7, "C13": 21.0, "C33": 43.0, "C44": 14.0, "C66": 69.2}}, "structure": {"cell": {"a": 8.809, "c": 8.732}, "sites": [["Li", "8c", 0.1116, 0.6116, 0], ["V", "4a", 0, 0, 0.1669], ["S", "8c", 0.1953, 0.6953, 0.6426], ["O", "4a", 0, 0, 0.3476], ["O", "8c", 0.1104, 0.6104, 0.5274], ["O", "8c", 0.1552, 0.6552, 0.7969], ["O", "16d", 0.1366, 0.1755, 0.6142]], "relaxed_in": "r²SCAN+U (U = 1 eV on V)", "starting_structure": "a calculated one from the Materials Cloud three-dimensional crystals database, as copied in the data set Massive Atomic Diversity"}, "ground_state": {"method": "r²SCAN+U", "program": "dft", "energy_above_hull_meV_per_atom": 1, "magnetic_order": "antiferromagnetic"}, "notes_on_the_results": {"notes": ["The longitudinal e is largest in size along any direction 51° from c, at +0.18 C/m². Of that, +0.15 comes from the electrons with the atoms held, and +0.03 from the atoms' shifts.", "A plate's most nearly longitudinal thickness vibration has a coupling k² of up to 0.8%, with the plate's normal along (x, y, z) = (0.49, 0.00, 0.87). Along it, the static permittivity with the cell held is 4.4, and the stiffness against stretching is 50 GPa. A shear thickness vibration's k² is up to 7.3%, with the normal along any direction normal to c. Its motion is along (x, y, z) = (0.00, 0.00, 1.00) if the normal lies along x, with an e of 0.24 C/m² in size and a stiffness at zero field of 14.0 GPa. The static permittivity along that normal is 5.9.", "In a film that its substrate holds in the plane, the transverse coefficient e₃₁,f, which is the charge on its faces for a stretch in the plane, is up to 0.23 C/m² in size, with the film's normal along any direction 48° from c. With that normal, e₃₁,f is −0.23 C/m² for a stretch along (x, y, z) = (−0.68, 0.00, 0.74) if the normal lies between x and z, against −0.12 for one across that. Of the −0.23, −0.20 comes from the electrons with the atoms held, and −0.03 from the atoms' shifts. The harvesting figure e₃₁,f²/ε is up to 1.2 GPa, with the normal along (x, y, z) = (0.46, 0.46, 0.76), where the film's relative permittivity is 4.8.", "In size, the largest longitudinal d is 6.9 pC/N, along any direction 52° from c. The largest voltage coefficient g of a plate with electrodes on its faces, which is d over the free crystal's permittivity, both along its normal, is 146 mV m/N, along any direction 46° from c. The largest shear coefficient of any cut is 17.2 pC/N in size, with the field along any direction normal to c, and the shear in a plane that contains the field. The hydrostatic coefficient, which is the polarisation that an equal pressure on all sides gives, is 1.0 pC/N in size. For a field along the polar axis, in whichever sense gives the larger result, the least of the three principal strain coefficients is −0.6 pC/N. That is no further from zero than its error of 0.8 pC/N, so its sign isn't settled.", "For comparison, the crystal was relaxed again and calculated wholly in PBEsol, with a U of 2.4 eV on V. Its volume there is 1.3% larger. Its gap on the k-mesh is then 3.00 eV. That gives a largest longitudinal e of 0.18 C/m² and d of 8.0 pC/N. That relaxation, and any run in PBEsol with phonons or Berry phases, count in this record's times, but not in its values."]}, "run_times": {"this_property": ["r²SCAN+U finite-difference Γ-point phonons with their ground state (28 atoms, 3×3×3 k-mesh, spin-polarised): 7.4 min on 16 vCPUs (AMD EPYC).", "r²SCAN+U single point with Berry-phase polarisation, 5 runs (28 atoms, 3×3×3 k-mesh, spin-polarised): 23 to 25 s each on 4 vCPUs (AMD EPYC), summing to 2.0 min.", "r²SCAN+U single point with Berry-phase polarisation, 29 runs (28 atoms, spin-polarised): from 10 s (3×3×3 k-mesh) to 43 s (4×4×4 k-mesh) on 16 vCPUs (AMD EPYC), summing to 8.3 min.", "HSE06 single point (28 atoms, 2×2×2 k-mesh, spin-polarised): 81 s on 16 vCPUs (AMD EPYC).", "HSE06 DFPT permittivity and Born charges with their ground state (28 atoms, 2×2×2 k-mesh, further k-points of its own for the field's response, spin-polarised): 4.2 min on 16 vCPUs (AMD EPYC).", "PBEsol+U single point, 2 runs (28 atoms, 3×3×3 k-mesh, spin-polarised): 16 to 19 s each on 4 vCPUs (AMD EPYC).", "PBEsol+U single point (28 atoms, 5×5×5 k-mesh, spin-polarised): 16 s on 16 vCPUs (Intel Xeon).", "PBEsol+U search for the lowest filling of the orbitals (28 atoms, 2×2×2 k-mesh, spin-polarised, light settings): 8 s on 4 vCPUs (AMD EPYC).", "PBEsol+U relaxation (28 atoms, 3×3×3 k-mesh, spin-polarised, 7 steps): 16 s on 16 vCPUs (AMD EPYC).", "PBEsol+U single point with band energies, 2 runs (28 atoms, 5×5×5 k-mesh, spin-polarised): 29 s (bands at 46 k-points) and 31 s (bands at 42 k-points) on 16 vCPUs (AMD EPYC).", "PBEsol+U DFPT Γ-point phonons, permittivity and Born charges with their ground state (28 atoms, 45 k-points, further k-points of its own for the field's response, spin-polarised): 2.3 min on 16 vCPUs (AMD EPYC).", "PBEsol+U single point with Berry-phase polarisation (28 atoms, 4×4×4 k-mesh, spin-polarised): 29 s on 4 vCPUs (AMD EPYC).", "PBEsol+U single point with Berry-phase polarisation, 4 runs (28 atoms, 4×4×4 k-mesh, spin-polarised): 15 to 23 s each on 16 vCPUs (AMD EPYC), summing to 77 s.", "Together these used 7.2 vCPU-hours."]}}